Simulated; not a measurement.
{"formula": "ZnV2O6", "space_group": "Pbcn", "property": "Seebeck coefficient against doping and temperature", "of": {"carriers": "electrons"}, "method": {"name": "Boltzmann equation at a constant relaxation time, on HSE06's bands with spin–orbit coupling, as our own script fitted them to its levels and r²SCAN's", "program": "The DFT code and BoltzTraP2 26.3.1", "known_error": "In our only tests with gaps over 1 eV in r²SCAN, on three oxides and TiCoSb, whose gaps reach 2.2 eV, it fell short of all 14 measured coefficients, typically by a third. Our checks add no k-points between the lines that a note describes, so a value can occasionally be off by several times what they show, above all where many bands cross near an edge, as in a supercell."}, "notes": ["Each mass is that of one parabolic band with as many electrons and the same conductivity or Seebeck coefficient.", "The values without an axis are for grains of all orientations side by side.", "While one sign of carrier conducts, the coefficient depends on how the relaxation time changes with energy, and not on its length. The second set of values has scattering in proportion to the density of states, which in doped crystals missed measurements by more, nearly always falling short, and sometimes had the wrong sign.", "Doping only moves the Fermi level in the static crystal's bands, which is crude at 10²¹ per cm³. Phonon drag and polarons are left out, and whether the crystal can be so doped or so heated isn't calculated.", "The remaining notes are on the crystal's structure and ground state.", "In our tests on thirteen oxides of pentavalent V, the gap in r²SCAN was from 13% narrower than the measured one to 30% wider, and more often wider."], "caution": "Some of these results are doubtful; see the notes after them.", "values": {"net_doping_per_cm3": [1e+18, 1e+19, 1e+20, 1e+21], "seebeck_coefficient_microvolt_per_K": {"300 K": [-669, -471, -276, -110], "600 K": [-781, -583, -386, -199], "900 K": [-838, -639, -441, -248]}, "seebeck_coefficient_with_scattering_by_density_of_states_microvolt_per_K": {"300 K": [-607, -409, -213, -38], "600 K": [-707, -509, -312, -122], "900 K": [-770, -571, -373, -179]}, "seebeck_coefficient_by_axis_microvolt_per_K": {"a": {"300 K": [-670, -472, -278, -120], "600 K": [-793, -595, -398, -213], "900 K": [-854, -655, -458, -264]}, "b": {"300 K": [-659, -461, -266, -102], "600 K": [-772, -574, -377, -192], "900 K": [-829, -630, -432, -239]}, "c": {"300 K": [-679, -481, -286, -114], "600 K": [-784, -586, -389, -201], "900 K": [-839, -641, -443, -249]}}, "conductivity_over_relaxation_time_1e18_per_ohm_m_s": {"300 K": [0.0077, 0.076, 0.73, 5.2], "600 K": [0.0039, 0.039, 0.38, 3.3], "900 K": [0.0025, 0.025, 0.25, 2.3]}, "conductivity_over_relaxation_time_by_axis_1e18_per_ohm_m_s": {"a": {"300 K": [0.0035, 0.035, 0.33, 2.4], "600 K": [0.0019, 0.019, 0.18, 1.6], "900 K": [0.0013, 0.013, 0.13, 1.2]}, "b": {"300 K": [0.01, 0.1, 0.96, 6.3], "600 K": [0.0048, 0.048, 0.47, 3.9], "900 K": [0.0029, 0.029, 0.29, 2.6]}, "c": {"300 K": [0.0094, 0.093, 0.91, 6.8], "600 K": [0.005, 0.05, 0.49, 4.3], "900 K": [0.0032, 0.032, 0.32, 3.0]}}, "fermi_level_above_the_conduction_band_bottom_eV": {"300 K": [-0.14, -0.08, -0.02, 0.06], "600 K": [-0.36, -0.24, -0.12, 0.0], "900 K": [-0.61, -0.43, -0.25, -0.07]}, "conductivity_mass_in_electron_masses": {"300 K": [3.7, 3.7, 3.8, 5.5], "600 K": [7.2, 7.3, 7.4, 8.6], "900 K": [11, 11, 11, 12]}, "seebeck_mass_in_electron_masses": {"300 K": [3.9, 3.9, 3.9, 4.0], "600 K": [4.6, 4.6, 4.6, 4.8], "900 K": [4.8, 4.8, 4.8, 4.8]}, "highest_power_factor_over_relaxation_time_1e10_W_per_m_K2_s": {"300 K": 7.3, "600 K": 13, "900 K": 14}, "doping_at_that_power_factor_per_cm3": {"300 K": 4e+20, "600 K": 1e+21, "900 K": 1e+21}, "seebeck_coefficient_at_that_power_factor_microvolt_per_K": {"300 K": -171, "600 K": -199, "900 K": -248}, "gap_of_these_bands_eV": 3.51}, "structure": {"cell": {"a": 13.515, "b": 5.589, "c": 4.778}, "sites": [["Zn", "4c", 0, 0.188, 0.25], ["V", "8d", 0.1627, 0.3158, 0.7464], ["O", "8d", 0.0837, 0.1247, 0.5988], ["O", "8d", 0.0984, 0.3997, 0.0516], ["O", "8d", 0.2467, 0.3644, 0.4046]], "relaxed_in": "r²SCAN", "starting_structure": "a calculated one from the Materials Cloud three-dimensional crystals database, as copied in the data set Massive Atomic Diversity"}, "ground_state": {"method": "r²SCAN", "program": "dft", "energy_above_hull_meV_per_atom": 11, "magnetic_order": "none"}, "notes_on_the_results": {"notes": ["The bands are r²SCAN's, corrected by a fit to HSE06's own levels at 36 k-points. Near the edges the fit misses a point that is left out of it by about 7 meV, on average.", "The bands have a gap of 3.51 eV, against a gap of 2.45 eV in r²SCAN with spin–orbit coupling.", "The sums count the calculated bands' states within 1.2 eV of the band edges, with BoltzTraP2's limit on the Fermi function's argument (fd._FD_XMAX) set to 60. For the second set, our script finds the mean squared velocity at each energy in bins of 0.005 meV, on up to eight randomly shifted k-meshes.", "BoltzTraP2 interpolated the bands from 558 k-points that symmetry leaves distinct, and misses further points near the edges by about 2 meV. The crystal's lattice planes lie up to 13.5 Å apart, so each k-point near a band edge was put on a line of 16 across the zone, at right angles to those planes. As a check, the sums were repeated with lines of half as many, and with a Fourier series that is smoother from one line to the next, each time with other random shifts. That changes the given tables of Seebeck coefficients and conductivities by 5% or less, with a coefficient's size taken as at least 86 μV/K and at most 500.", "The highest power factor is sought among the dopings of 10¹⁷ to 10²¹ per cm³ that give the coefficient the carriers' own sign, and leave the Fermi level within 0.5 eV of the gap. At 600 and 900 K it is still rising at one of those limits.", "The remaining notes are on the crystal's structure and ground state.", "Another structure of this formula, one from the Materials Project in space group C2/m, lies 6 meV per atom below the crystal."]}, "run_times": {"this_property": ["r²SCAN+SOC single point with band energies, 7 runs (36 atoms, 24 k-points): from 22 s (bands at 3 k-points) to 57 s (bands at 37 k-points) on 16 vCPUs (AMD EPYC), summing to 5.2 min.", "Gaussian-process model of a hybrid's correction to the bands, 3 runs: 2 s each on 4 vCPUs (AMD EPYC), summing to 6 s.", "HSE06+SOC single point with band energies, 5 runs (36 atoms, 12 k-points, bands at 6 k-points, light settings): 84 s to 1.7 min each on 32 vCPUs (AMD EPYC), summing to 7.8 min.", "r²SCAN+SOC single point with band energies, 9 runs (36 atoms, 24 k-points): from 60 s to 10 min (both of those: bands at 50 k-points) on 16 vCPUs (Intel Xeon), summing to 30 min.", "BoltzTraP2, band interpolation and Boltzmann transport, 3 runs (36 atoms, 40 bands): from 42 s (305 irreducible k-points) to 63 s (558 irreducible k-points) on 4 vCPUs (AMD EPYC), summing to 2.6 min.", "Together these used 14 vCPU-hours."]}}